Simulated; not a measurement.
{"formula": "KPO2F2", "space_group": "Pnma", "property": "relaxed structure and formation energy", "method": {"name": "r²SCAN", "program": "dft", "known_error": "On oxides and halides in our tests, it missed measured formation enthalpies by 0.07 eV per atom and volumes by 1% on average. Its competing phases and elements may have used one too. Put on one zero, their energies agreed within 0.13 meV per atom in nine of ten, but about one magnetic run in fifty ended in another state."}, "notes": ["A learned potential took the relaxation's first steps, and DFT finished it. No distortion of lower symmetry was looked for, except any that an order of spins or orbitals brings, so the crystal may be unstable against one.", "The hull is built from a list of measured and predicted phases of these elements, in the same method. Most of those were relaxed by a learned potential and then loosely by DFT, which in a few left the potential's cell as it was.", "A label such as F1 counts that element's sites, in the structure's order.", "The formation energy is relative to bcc K, black P (measured enthalpies usually start from red P or else from white P, which lies higher), O₂ molecules and F₂ molecules.", "Our list of phases has no other structure of this formula, so none was compared.", "The gap in r²SCAN is typically 20 to 30% too narrow, by our tests."], "values": {"formation_energy_eV_per_atom": -2.702, "energy_above_hull_meV_per_atom": 4, "cohesive_energy_eV_per_atom": 4.65, "band_gap_eV": 6.23, "gap_is_direct": false, "least_direct_gap_eV": 6.27, "density_g_per_cm3": 2.51, "volume_Å3_per_atom": 15.41, "magnetic_order": "none", "dimensions_of_bonding": 3, "is_polar": false, "nearest_neighbours_Å": {"P–O": 1.48, "P–F": 1.57, "K–O": 2.72}, "neighbours": {"K": "6 O (2 at 2.72, 2 at 2.89 and 2 at 3.03 Å) and 4 F (1 at 2.79, 1 at 3.23 and 2 at 3.29 Å) [1 more F at 3.41 Å]", "P": "2 O at 1.48 Å and 2 F at 1.57 and 1.58 Å", "O": "1 P at 1.48 Å and 3 K (1 at 2.72, 1 at 2.89 and 1 at 3.03 Å)", "F1": "1 P at 1.57 Å and 3 K (1 at 3.23 and 2 at 3.29 Å)", "F2": "1 P at 1.58 Å and 1 K at 2.79 Å"}, "shortest_distances_of_other_pairs_Å": {"K–P": 3.44}, "lowest_mixture_of_other_formulas": [{"formula": "K2P2O5F2", "space_group": "C2/c", "share_of_atoms": 0.733, "formation_energy_eV_per_atom": -2.592, "structure_is_from": "the Materials Project"}, {"formula": "KPF6", "space_group": "R-3", "share_of_atoms": 0.267, "formation_energy_eV_per_atom": -3.022, "structure_is_from": "the Materials Project"}], "energy_above_that_mixture_meV_per_atom": 4}, "measured": ["Measured at an unlisted temperature: a = 8.039 Å, b = 6.205 Å and c = 7.635 Å (Journal of the Chemical Society A: Inorganic, Physical, Theoretical, page 1775, 1966; COD 1537388). The relaxed volume is 2.9% smaller. In the measured cell, the relaxed fractional coordinates put every atom within 0.17 Å of its measured place.", "Measured: volume 15.87 Å³/atom (diffraction)."], "structure": {"cell": {"a": 7.803, "b": 6.218, "c": 7.624}, "sites": [["K", "4c", 0.145, 0.25, 0.1396], ["P", "4c", 0.1012, 0.25, 0.6902], ["O", "8d", 0.1039, 0.0419, 0.7834], ["F", "4c", 0.2492, 0.25, 0.5501], ["F", "4c", 0.4479, 0.25, 0.9442]], "relaxed_in": "r²SCAN", "before_relaxation": {"source": "a measured one from the Crystallography Open Database", "space_group": "Pnma", "cell": {"a": 8.039, "b": 6.205, "c": 7.635}, "sites": [["K", "4c", 0.1486, 0.25, 0.1444], ["P", "4c", 0.0917, 0.25, 0.6899], ["O", "8d", 0.098, 0.0443, 0.7816], ["F", "4c", 0.2287, 0.25, 0.5466], ["F", "4c", 0.4399, 0.25, 0.9356]]}}, "notes_on_the_results": {"notes": ["No moments survive from a start with parallel spins.", "The band gap is indirect, from the zone-boundary point k = (0.5, 0, 0.5) to Γ. The least direct gap lies at Γ. Here k is in the reciprocal axes of the conventional cell."]}, "run_times": {"relaxation_and_ground_state": ["r²SCAN single point (24 atoms, 24 k-points, spin-polarised): 22 s on 4 vCPUs (AMD EPYC).", "r²SCAN single point (24 atoms, 120 k-points): 8 s on 16 vCPUs (AMD EPYC).", "r²SCAN relaxation (24 atoms, 24 k-points, 9 steps): 13 s on 16 vCPUs (AMD EPYC).", "r²SCAN single point with band energies (24 atoms, 36 k-points, bands at 56 k-points): 19 s on 16 vCPUs (Intel Xeon).", "r²SCAN single point with band energies, 2 runs (24 atoms, 36 k-points): 15 s (bands at 7 k-points) and 20 s (bands at 15 k-points) on 4 vCPUs (AMD EPYC).", "Together these used 14 vCPU-minutes."]}}